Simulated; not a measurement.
{"formula": "NbPd14Au", "space_group": "P4/mmm", "property": "orbital make-up of the electronic states", "method": {"name": "r²SCAN, with Löwdin's projections of the states", "program": "our DFT code", "known_error": "In our tests on 61 crystals, our DFT code and VASP agreed within 0.05 eV on a centre and 1 point on a share nine times in ten, but another choice of orbitals often changes a share by 10 to 60% of itself, and typically moves a centre by 0.1 eV, or by 0.3 for an early metal's d and 0.7 for a metal's p."}, "notes": ["Our DFT code projects the states on free atoms' orbitals, made orthogonal by Löwdin's method, and our own script averages over energy, so counts and shares are approximate.", "A shell's centre is the mean energy of the middle 80% of its filled states, over all its element's atoms, and its marks are the means around their 10% and 90% points. Its count includes its share of the bonds, so a formally empty shell has one too.", "Energies are from the Fermi level, and states are counted down to −12 eV, or −17 for Nb 4d. A shell may have gaps between its marks, so its centre is a mean and needn't be a level. Weight in a distant band can pull a mark far out, and the centre too.", "Densities of states are of both spins, and are converged to about 5%, except beside narrow peaks and in dips. Those at the Fermi level are averaged over about 0.1 eV, so beside a steep edge they take in its tail.", "The rest of the states lies in shells that aren't named, such as most elements' outer s, or in no orbital, as between the atoms. Most metals' empty p shells aren't projected on, so their neighbours' counts and shares take in part of that weight.", "These states are calculated without spin–orbit coupling, which would split Au 5d."], "structure": {"cell": {"a": 5.608, "c": 7.729}, "sites": [["Nb", "1a", 0, 0, 0], ["Pd", "1b", 0, 0, 0.5], ["Pd", "1d", 0.5, 0.5, 0.5], ["Pd", "2e", 0, 0.5, 0.5], ["Pd", "2f", 0, 0.5, 0], ["Pd", "8r", 0.2452, 0.2452, 0.2467], ["Au", "1c", 0.5, 0.5, 0]], "relaxed_in": "r²SCAN", "starting_structure": "a calculated one from the Alexandria database"}, "values": {"filled_shells": {"Nb 4d": {"electrons_per_atom": 3.8, "centre_eV": -3.37, "lower_mark_eV": -5.2, "upper_mark_eV": -1.0}, "Pd 4d": {"electrons_per_atom": 9.3, "centre_eV": -2.57, "lower_mark_eV": -4.7, "upper_mark_eV": -0.5}, "Au 5d": {"electrons_per_atom": 9.7, "centre_eV": -4.24, "lower_mark_eV": -5.5, "upper_mark_eV": -1.4}}, "states_at_the_fermi_level_per_eV_per_atom": 0.85, "mean_states_per_eV_per_atom_in_ranges_from_the_fermi_level": {"−1.5 to 0 eV": 1.66, "−0.3 to 0 eV": 1.54, "0 to 0.3 eV": 0.58, "0 to 1.5 eV": 0.49}, "shares_at_the_fermi_level_percent": {"Pd 4d": 89, "Nb 4d": 2, "Au 5d": 1, "the rest": 8}, "states_at_the_fermi_level_per_eV_per_atom_of_its_element": {"Nb 4d": 0.29, "Pd 4d": 0.87, "Au 5d": 0.13}}, "ground_state": {"method": "r²SCAN", "program": "our DFT code", "energy_above_hull_meV_per_atom": 24, "magnetic_order": "none"}, "notes_on_the_results": {"notes": ["Within 1.5 eV of the Fermi level the density of states, per eV and atom and averaged over about 0.1 eV, is highest (1.90) at the lower end of that range. Within 1.5 eV of the Fermi level it is lowest (0.36) at +1.05 eV."]}, "run_times": {"this_property": ["Our DFT code, r²SCAN single point with density of states (16 atoms, 245 k-points, 1,296-point k-mesh for the density of states): 56 s on 16 vCPUs (Intel Xeon)."]}}